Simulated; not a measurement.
{"material": "P6₃/mcm Hf₅Si₃(0001) on P6/mmm YSi₂(11-20)", "family": "joints between two conductors", "design": {"substrate": "YSi2 P6/mmm", "film": "Hf5Si3", "fit": 1}, "method": "One abrupt interface between two stoichiometric slabs in vacuum, at 0 K, with the film strained to the substrate. Each crystal was relaxed beforehand in r²SCAN+rVV10 in VASP. The learned potential PET-MAD ranked its faces and endings, and with D3 chose the arrangement, and but for a ferromagnet set the film's thinning and inner displacements and each slab's far face, which DFT holds as they are. r²SCAN+rVV10 in our DFT code (PAW, 480 eV, dipole correction) relaxed up to 6 Å on each side of the interface, and the same atoms of each slab alone, for up to three pairs of endings. The values are those of the pair with the highest work of separation less what its two cuts cost in the potential.", "check_against_measurements": {"summary": "The works were compared with published values for 30 pairs. The 6 pairs of solid elements, whose values rest on estimated surface energies, were 0.27 J/m² off (root mean square), but the 24 of a metal on a carbide, nitride or boride, mostly measured as liquid drops and then raised by 28% (the median by which the solid metals' calculated surface energies exceed their liquids' measured surface tensions), were 1.3 J/m² too high on average, and their differences hardly beat predicting none (1.15 against 1.26 J/m²). The work functions of 41 faces, nearly all of elements, were 0.31 eV off, and 0.11 eV too low on average. Works between other compounds, and the distance, are unchecked. About a fifth of the library was added after this comparison: most of its magnets, ordered alloys and semimetals, every crystal of over 24 atoms, and those with Pr, Nd or a noble gas.", "properties": {"work of separation": {"bar": "missed, with an error in a change of 1.18 J/m², against a bar of 0.45 and 1.44 for predicting no change", "least_change_taken_as_resolved": "1.45 J/m²"}, "contact potential": {"bar": "missed, with an error in a change of 0.41 eV, against a bar of 0.30 and 0.82 for predicting no change", "least_change_taken_as_resolved": "0.45 eV"}}}, "warnings": ["Nothing tests whether the two crystals would react, or whether this interface could be grown. Other faces, endings or oxygen contents can give very different values."], "caution": "Some of these results are doubtful; see the notes after them.", "substrate": {"formula": "YSi2", "space_group": "P6/mmm", "lattice_lengths_A": [4.067, 4.067, 3.975], "face": "(11-20)", "cells_in_the_ending": 1, "outer_planes_before_relaxing": "YSi₂, YSi₂ at 2.0 Å", "bare_work_function_eV": 3.81}, "film": {"formula": "Hf5Si3", "space_group": "P6_3/mcm", "lattice_lengths_A": [7.846, 7.846, 5.456], "face": "(0001)", "cells_in_the_ending": 1, "outer_planes_before_relaxing": "Hf₂, Hf₃Si₃ at 1.4 Å, Hf₂ at 2.7 Å", "bare_work_function_eV": 3.21}, "fit": "1 cell of Hf₅Si₃(0001) on 2 of YSi₂(11-20), with [2-1-10] along [0001], in 56.0 Å² and 76 atoms; the film is strained by +3.7% and +1.3% in the plane and −0.9% along its normal", "values": {"work_of_separation_J_per_m2": 2.99, "shortest_distance_across_A": 2.38, "contact_potential_eV": -0.6}, "standard_errors": {}, "definitions": {"work_of_separation_J_per_m2": "The energy to part the interface into two relaxed slabs, with the film still strained.", "shortest_distance_across_A": "The shortest distance between an atom of the substrate and one of the film.", "contact_potential_eV": "The film's work function less the substrate's, on the bare faces that join."}, "search": ["the learned potential PET-MAD, with D3's dispersion, relaxed 30 placings of 3 pairs of endings, and has a work of separation of 3.15 J/m² for this one", "YSi₂ ends, before relaxing and in one cell of its face, in YSi₂, YSi₂ at 2.0 Å", "Hf₅Si₃ ends, before relaxing and in one cell of its face, in Hf₂, Hf₃Si₃ at 1.4 Å, Hf₂ at 2.7 Å"], "other_endings": ["in the same DFT with Hf₅Si₃ ending in Hf, Hf₃Si₃ at 1.4 Å, Hf₂ at 2.7 Å, which ranks 0.39 J/m² behind: contact potential −0.47 eV and work of separation 2.67 J/m²", "in the same DFT with Hf₅Si₃ ending in Hf₃Si₃, Hf₂ at 1.4 Å, Hf₃Si₃ at 2.7 Å, which ranks 0.83 J/m² behind: contact potential +0.45 eV and work of separation 2.17 J/m²"], "bonding": "shortest distance across 2.38 Å (Si–Si, the film's atom first); contacts within 1.17 times their covalent radii and 0.7 Å of both atoms' shortest: Si–Si 1.8 per nm² at 2.38 Å, Hf–Si 19.6 per nm² at 2.59–3.20 Å, Si–Y 1.8 per nm² at 3.14 Å, Hf–Y 3.6 per nm² at 3.54–3.81 Å", "structure": {"cell_A": [[-7.951, 0.0, 0.0], [-3.975, -7.044, 0.0], [0.0, 0.0, 38.4]], "symbols": "Y Si Si Y Si Si Y Si Si Y Si Si Y Si Si Y Si Si Y Si Si Y Si Si Y Si Si Y Si Si Y Si Si Y Si Si Hf Hf Hf Si Si Si Hf Hf Hf Hf Hf Si Si Si Hf Hf Hf Hf Hf Si Si Si Hf Hf Hf Hf Hf Si Si Si Hf Hf Hf Hf Hf Si Si Si Hf Hf", "substrate_atoms": 36, "positions_from_the_learned_potential_A": [[-7.96, -3.51, 7.61], [-5.96, -5.81, 7.34], [-5.97, -1.22, 7.35], [-7.95, -7.04, 9.4], [-5.97, -2.31, 9.43], [-5.97, -4.72, 9.43], [-7.95, -3.52, 11.46], [-5.96, -5.88, 11.45], [-5.96, -1.16, 11.45], [-3.98, -0.03, 13.45], [-5.97, -2.24, 13.57], [-5.96, -4.6, 13.4], [-8.0, -3.58, 15.41], [-6.0, -5.89, 15.34], [-5.99, -1.43, 15.92], [-7.9, -7.03, 17.42], [-6.47, -1.53, 18.5], [-5.93, -4.64, 17.31], [-3.98, -3.51, 7.61], [-9.94, -5.81, 7.34], [-1.99, -1.22, 7.35], [-3.98, -7.04, 9.4], [-1.99, -2.31, 9.43], [-9.94, -4.72, 9.43], [-3.98, -3.52, 11.46], [-9.94, -5.88, 11.45], [-1.98, -1.16, 11.45], [-0.0, -0.0, 13.46], [-1.97, -2.38, 13.43], [-9.93, -4.74, 13.48], [-3.93, -3.55, 15.36], [-9.94, -5.99, 15.5], [-1.98, -1.23, 15.47], [-4.12, -6.85, 17.27], [-1.87, -2.32, 17.65], [-10.1, -4.83, 17.76], [-10.02, -6.66, 30.95], [-0.96, -1.31, 30.96], [-4.94, -4.95, 30.97], [-7.06, -6.66, 31.01], [-2.44, -3.96, 31.06], [-6.42, -2.32, 31.05], [-7.95, -4.31, 29.98], [-3.96, -1.97, 29.99], [-5.94, -6.66, 28.38], [-2.95, -4.86, 28.39], [-6.92, -1.41, 28.39], [-8.79, -6.66, 28.44], [-1.54, -2.37, 28.44], [-5.52, -3.9, 28.45], [-3.97, -1.96, 27.11], [-7.94, -4.31, 27.11], [-9.93, -6.66, 25.73], [-1.01, -1.41, 25.73], [-4.99, -4.86, 25.73], [-7.07, -6.66, 25.73], [-2.43, -3.91, 25.73], [-6.4, -2.36, 25.73], [-7.94, -4.31, 24.38], [-3.97, -1.96, 24.38], [-5.97, -6.67, 23.03], [-2.94, -4.87, 23.07], [-6.93, -1.39, 23.07], [-8.8, -6.68, 23.02], [-1.55, -2.36, 23.01], [-5.51, -3.9, 23.03], [-3.92, -1.98, 21.57], [-7.98, -4.34, 21.68], [-9.95, -6.64, 20.33], [-0.97, -1.39, 20.29], [-4.95, -5.09, 20.53], [-7.17, -6.62, 20.38], [-2.4, -3.9, 20.43], [-6.33, -2.52, 20.63], [-7.85, -3.95, 18.87], [-4.3, -2.99, 18.64]], "relaxed_positions_A": [[-7.96, -3.51, 7.61], [-5.96, -5.81, 7.34], [-5.97, -1.22, 7.35], [-7.95, -7.04, 9.4], [-5.97, -2.31, 9.43], [-5.97, -4.72, 9.43], [-7.95, -3.52, 11.46], [-5.96, -5.88, 11.45], [-5.96, -1.16, 11.45], [-3.97, -0.01, 13.43], [-5.97, -2.26, 13.54], [-5.96, -4.6, 13.41], [-7.99, -3.57, 15.4], [-6.02, -5.86, 15.36], [-5.98, -1.33, 15.79], [-7.89, -7.02, 17.38], [-6.4, -1.56, 18.5], [-5.93, -4.74, 17.42], [-3.98, -3.51, 7.61], [-9.94, -5.81, 7.34], [-1.99, -1.22, 7.35], [-3.98, -7.04, 9.4], [-1.99, -2.31, 9.43], [-9.94, -4.72, 9.43], [-3.98, -3.52, 11.46], [-9.94, -5.88, 11.45], [-1.98, -1.16, 11.45], [-0.02, 0.0, 13.45], [-1.98, -2.37, 13.44], [-9.92, -4.7, 13.47], [-3.95, -3.55, 15.36], [-9.96, -5.93, 15.5], [-1.99, -1.21, 15.46], [-4.12, -6.92, 17.25], [-1.9, -2.33, 17.6], [-10.11, -4.86, 17.75], [-10.02, -6.71, 30.98], [-0.96, -1.36, 31.0], [-4.94, -5.0, 31.0], [-7.06, -6.7, 31.04], [-2.44, -4.0, 31.09], [-6.42, -2.37, 31.08], [-7.95, -4.35, 30.02], [-3.96, -2.02, 30.02], [-5.94, -6.7, 28.42], [-2.95, -4.9, 28.43], [-6.92, -1.45, 28.42], [-8.79, -6.7, 28.47], [-1.54, -2.41, 28.48], [-5.52, -3.95, 28.48], [-3.97, -2.0, 27.15], [-7.94, -4.36, 27.15], [-9.93, -6.7, 25.77], [-1.01, -1.46, 25.77], [-4.99, -4.91, 25.77], [-7.07, -6.71, 25.77], [-2.43, -3.96, 25.77], [-6.4, -2.4, 25.77], [-7.94, -4.36, 24.42], [-3.97, -2.0, 24.42], [-5.97, -6.71, 23.08], [-2.94, -4.94, 23.12], [-6.94, -1.41, 23.1], [-8.79, -6.72, 23.04], [-1.55, -2.42, 23.02], [-5.52, -3.93, 23.04], [-3.93, -2.01, 21.61], [-7.96, -4.39, 21.7], [-9.93, -6.69, 20.37], [-0.97, -1.41, 20.34], [-4.95, -5.16, 20.53], [-7.16, -6.68, 20.42], [-2.39, -3.95, 20.47], [-6.32, -2.57, 20.65], [-7.9, -3.88, 18.87], [-4.27, -3.07, 18.67]], "largest_force_eV_per_A": 0.049}, "notes_on_the_results": {"known_limit": "The crystals have begun to react or mix, which the values include, where atoms have lost at least half of their shortest bonds to their own crystal and are bonded to the other: 1 Si of YSi₂ (from Si to Si) and 1 Si of YSi₂ (from Si to Hf). Where a line on other endings gives only their values, their warnings weren't printed. Such an ending may have a field, charge in its bands, next to no gap or rearranged atoms, as about half of those in a test of junctions did.", "warnings": ["The interface has rearranged, moving an atom of Si in YSi₂ by 1.3 Å. The work includes that, and another search could end elsewhere."]}, "run_times": ["structure search with the learned potential PET-MAD and D3 (76 atoms): 187 s on 16 vCPUs (AMD EPYC).", "r²SCAN+rVV10 relaxation of a slab in our DFT code, 7 runs (36 to 76 atoms): 35 to 129 s each on 16 vCPUs (AMD EPYC, Intel Xeon).", "r²SCAN+rVV10 single point of a slab in our DFT code, 7 runs (36 to 76 atoms): 48 to 246 s each on 16 vCPUs (AMD EPYC, Intel Xeon)."]}